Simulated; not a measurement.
{"series": "Ions by the loss of X from AsBrX, in the gas", "what_changes": "the ligand X", "about": "These values are gathered from the members' own records, and the series may have further members that aren't given here. A pair of members is compared in the methods that have both. The methods disagree on it if two put it in opposite orders, each by more than any stated margin, and it's otherwise too close to tell if one is within that margin. Signs are counted likewise. A percentage is null where the mean size is within the margin. Agreement between methods doesn't show that they're right.", "quantities": [{"quantity": "the threshold at 0 K of dissociative attachment, with the electron on what is lost, in eV", "methods_and_checks": ["A threshold is the least energy that an electron has to bring for the parts at rest, with no barrier or resonance calculated, and a negative one means that the step gives out energy. Single points in PySCF, in a triple-zeta basis with diffuse functions (quadruple zeta for CCSD(T)), on ωB97X-D3(BJ) structures, with a shared spin–orbit shift and, unless the value is vertical, zero-point energy. A member may never have been made. Each ion has the lowest form that any start reached. Other isomers weren't searched for, and may lie lower. Thresholds of attachment aren't checked against measurements."], "members": [{"member": "e⁻ + AsHBr → AsBr + H⁻ (X = H)", "ωB97M-V": 1.99, "PBE0-D3(BJ)": 2.1, "r²SCAN-D4": 2.05, "B2GP-PLYP-D3(BJ)": 2.15, "CCSD(T)": 2.0}, {"member": "e⁻ + AsFBr → AsBr + F⁻ (X = F)", "ωB97M-V": 1.0, "PBE0-D3(BJ)": 1.01, "r²SCAN-D4": 1.06, "B2GP-PLYP-D3(BJ)": 0.92, "CCSD(T)": 0.94}, {"member": "e⁻ + AsClBr → AsBr + Cl⁻ (X = Cl)", "ωB97M-V": -0.44, "PBE0-D3(BJ)": -0.34, "r²SCAN-D4": -0.36, "B2GP-PLYP-D3(BJ)": -0.43, "CCSD(T)": -0.49}, {"member": "e⁻ + AsBr2 → AsBr + Br⁻ (X = Br)", "ωB97M-V": -0.71, "PBE0-D3(BJ)": -0.59, "r²SCAN-D4": -0.62, "B2GP-PLYP-D3(BJ)": -0.67, "CCSD(T)": -0.77}], "agreement": {"margin": 0.05, "all methods": {"on_each_member's_sign": {"agree": 4, "disagree": 0}, "on_each_pair's_order": {"agree": 6, "disagree": 0}}, "PBE0-D3(BJ) against ωB97M-V": {"on_each_member's_sign": {"agree": 4, "disagree": 0}, "on_each_pair's_order": {"agree": 6, "disagree": 0}, "mean_difference": 0.085, "mean_absolute_difference_as_percent_of_the_mean_size": 8.2, "mean_absolute_difference_in_changes_between_members_as_percent_of_their_mean_size": 3.6}, "r²SCAN-D4 against ωB97M-V": {"on_each_member's_sign": {"agree": 4, "disagree": 0}, "on_each_pair's_order": {"agree": 6, "disagree": 0}, "mean_difference": 0.0725, "mean_absolute_difference_as_percent_of_the_mean_size": 7.0, "mean_absolute_difference_in_changes_between_members_as_percent_of_their_mean_size": 1.2}, "B2GP-PLYP-D3(BJ) against ωB97M-V": {"on_each_member's_sign": {"agree": 4, "disagree": 0}, "on_each_pair's_order": {"agree": 6, "disagree": 0}, "mean_difference": 0.0325, "mean_absolute_difference_as_percent_of_the_mean_size": 7.0, "mean_absolute_difference_in_changes_between_members_as_percent_of_their_mean_size": 7.9}, "CCSD(T) against ωB97M-V": {"on_each_member's_sign": {"agree": 4, "disagree": 0}, "on_each_pair's_order": {"agree": 6, "disagree": 0}, "mean_difference": -0.04, "mean_absolute_difference_as_percent_of_the_mean_size": 4.3, "mean_absolute_difference_in_changes_between_members_as_percent_of_their_mean_size": 2.3}}}, {"quantity": "the threshold at 0 K of dissociative ionisation, in eV", "methods_and_checks": ["A threshold is the least energy that an electron has to bring for the parts at rest, with no barrier or resonance calculated, and a negative one means that the step gives out energy. Single points in PySCF, in a triple-zeta basis with diffuse functions (quadruple zeta for CCSD(T)), on ωB97X-D3(BJ) structures, with a shared spin–orbit shift and, unless the value is vertical, zero-point energy. A member may never have been made. Each ion has the lowest form that any start reached. Other isomers weren't searched for, and may lie lower. The check that follows covers only the members that are marked as within it. On 16 measured thresholds of dissociative ionisation (of halomethanes, three hydrides and three carbonyls), ωB97M-V is off by a mean of 0.25 eV (2.1%), which passes the limit of 3% that was set beforehand, as do its trends."], "members": [{"member": "e⁻ + AsHBr → AsBr⁺ + H + 2 e⁻ (X = H)", "ωB97M-V": 11.45, "PBE0-D3(BJ)": 11.47, "r²SCAN-D4": 11.56, "B2GP-PLYP-D3(BJ)": 11.36, "CCSD(T)": 11.47}, {"member": "e⁻ + AsFBr → AsBr⁺ + F + 2 e⁻ (X = F)", "ωB97M-V": 13.03, "PBE0-D3(BJ)": 13.01, "r²SCAN-D4": 13.18, "B2GP-PLYP-D3(BJ)": 12.97, "CCSD(T)": 13.02}, {"member": "e⁻ + AsClBr → AsBr⁺ + Cl + 2 e⁻ (X = Cl)", "ωB97M-V": 11.84, "PBE0-D3(BJ)": 11.96, "r²SCAN-D4": 12.03, "B2GP-PLYP-D3(BJ)": 11.77, "CCSD(T)": 11.77}, {"member": "e⁻ + AsBr2 → AsBr⁺ + Br + 2 e⁻ (X = Br)", "ωB97M-V": 11.21, "PBE0-D3(BJ)": 11.45, "r²SCAN-D4": 11.53, "B2GP-PLYP-D3(BJ)": 11.26, "CCSD(T)": 11.23}], "agreement": {"margin": 0.05, "all methods": {"on_each_member's_sign": {"agree": 4, "disagree": 0}, "on_each_pair's_order": {"agree": 5, "disagree": 0, "too_close_to_tell": 1}}, "PBE0-D3(BJ) against ωB97M-V": {"on_each_member's_sign": {"agree": 4, "disagree": 0}, "on_each_pair's_order": {"agree": 5, "disagree": 0, "too_close_to_tell": 1}, "mean_difference": 0.09, "mean_absolute_difference_as_percent_of_the_mean_size": 0.8, "mean_absolute_difference_in_changes_between_members_as_percent_of_their_mean_size": 15.0}, "r²SCAN-D4 against ωB97M-V": {"on_each_member's_sign": {"agree": 4, "disagree": 0}, "on_each_pair's_order": {"agree": 5, "disagree": 0, "too_close_to_tell": 1}, "mean_difference": 0.192, "mean_absolute_difference_as_percent_of_the_mean_size": 1.6, "mean_absolute_difference_in_changes_between_members_as_percent_of_their_mean_size": 11.5}, "B2GP-PLYP-D3(BJ) against ωB97M-V": {"on_each_member's_sign": {"agree": 4, "disagree": 0}, "on_each_pair's_order": {"agree": 6, "disagree": 0}, "mean_difference": -0.0425, "mean_absolute_difference_as_percent_of_the_mean_size": 0.6, "mean_absolute_difference_in_changes_between_members_as_percent_of_their_mean_size": 7.4}, "CCSD(T) against ωB97M-V": {"on_each_member's_sign": {"agree": 4, "disagree": 0}, "on_each_pair's_order": {"agree": 6, "disagree": 0}, "mean_difference": -0.01, "mean_absolute_difference_as_percent_of_the_mean_size": 0.3, "mean_absolute_difference_in_changes_between_members_as_percent_of_their_mean_size": 5.1}}}, {"quantity": "the threshold at 0 K of dissociative attachment, with the electron on what remains, in eV", "methods_and_checks": ["A threshold is the least energy that an electron has to bring for the parts at rest, with no barrier or resonance calculated, and a negative one means that the step gives out energy. Single points in PySCF, in a triple-zeta basis with diffuse functions (quadruple zeta for CCSD(T)), on ωB97X-D3(BJ) structures, with a shared spin–orbit shift and, unless the value is vertical, zero-point energy. A member may never have been made. Each ion has the lowest form that any start reached. Other isomers weren't searched for, and may lie lower. Thresholds of attachment aren't checked against measurements."], "members": [{"member": "e⁻ + AsHBr → AsBr⁻ + H (X = H)", "ωB97M-V": 1.35, "PBE0-D3(BJ)": 1.36, "r²SCAN-D4": 1.42, "B2GP-PLYP-D3(BJ)": 1.34, "CCSD(T)": 1.34}, {"member": "e⁻ + AsFBr → AsBr⁻ + F (X = F)", "ωB97M-V": 2.93, "PBE0-D3(BJ)": 2.91, "r²SCAN-D4": 3.04, "B2GP-PLYP-D3(BJ)": 2.96, "CCSD(T)": 2.9}, {"member": "e⁻ + AsClBr → AsBr⁻ + Cl (X = Cl)", "ωB97M-V": 1.74, "PBE0-D3(BJ)": 1.85, "r²SCAN-D4": 1.9, "B2GP-PLYP-D3(BJ)": 1.76, "CCSD(T)": 1.65}, {"member": "e⁻ + AsBr2 → AsBr⁻ + Br (X = Br)", "ωB97M-V": 1.12, "PBE0-D3(BJ)": 1.34, "r²SCAN-D4": 1.4, "B2GP-PLYP-D3(BJ)": 1.25, "CCSD(T)": 1.1}], "agreement": {"margin": 0.05, "all methods": {"on_each_member's_sign": {"agree": 4, "disagree": 0}, "on_each_pair's_order": {"agree": 5, "disagree": 0, "too_close_to_tell": 1}}, "PBE0-D3(BJ) against ωB97M-V": {"on_each_member's_sign": {"agree": 4, "disagree": 0}, "on_each_pair's_order": {"agree": 5, "disagree": 0, "too_close_to_tell": 1}, "mean_difference": 0.08, "mean_absolute_difference_as_percent_of_the_mean_size": 5.0, "mean_absolute_difference_in_changes_between_members_as_percent_of_their_mean_size": 14.1}, "r²SCAN-D4 against ωB97M-V": {"on_each_member's_sign": {"agree": 4, "disagree": 0}, "on_each_pair's_order": {"agree": 5, "disagree": 0, "too_close_to_tell": 1}, "mean_difference": 0.155, "mean_absolute_difference_as_percent_of_the_mean_size": 8.7, "mean_absolute_difference_in_changes_between_members_as_percent_of_their_mean_size": 11.7}, "B2GP-PLYP-D3(BJ) against ωB97M-V": {"on_each_member's_sign": {"agree": 4, "disagree": 0}, "on_each_pair's_order": {"agree": 6, "disagree": 0}, "mean_difference": 0.0425, "mean_absolute_difference_as_percent_of_the_mean_size": 2.7, "mean_absolute_difference_in_changes_between_members_as_percent_of_their_mean_size": 7.4}, "CCSD(T) against ωB97M-V": {"on_each_member's_sign": {"agree": 4, "disagree": 0}, "on_each_pair's_order": {"agree": 6, "disagree": 0}, "mean_difference": -0.0375, "mean_absolute_difference_as_percent_of_the_mean_size": 2.1, "mean_absolute_difference_in_changes_between_members_as_percent_of_their_mean_size": 4.3}}}]}